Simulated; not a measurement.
{"formula": "Rb3Cu2PdF9", "space_group": "C2", "property": "relaxed structure and formation energy", "method": {"name": "r²SCAN+U (U = 3 eV on Cu)", "program": "dft", "known_error": "On oxides, oxysalts and halides of mono- and divalent Cu in our tests, each left out of the fit of its elements' energies, it missed measured formation enthalpies by 0.02 eV per atom on average. Its competing phases and elements may have used any of our builds. Put on one zero, their energies agreed within 0.13 meV per atom in nine of ten, but about one magnetic run in fifty ended in another state."}, "notes": ["A learned potential took the relaxation's first steps, and DFT finished it. No distortion of lower symmetry was looked for, except any that an order of spins or orbitals brings, so the crystal may be unstable against one.", "The hull is built from a list of measured and predicted phases of these elements, in the same method. Most of those were relaxed by a learned potential and then loosely by DFT, which in a few left the potential's cell as it was.", "The energies of the metals with a U, and of O₂, F₂ and Cl₂, each have a shift that is fitted to measured formation enthalpies.", "A label such as Rb1 counts that element's sites, in the structure's order.", "The formation energy is relative to bcc Rb, Cu's fitted energy, fcc Pd (ferromagnetic in r²SCAN, unlike the real metal; the moments lower that metal by about 10 meV per Pd atom) and F₂'s fitted energy.", "Our list of phases has no other structure of this formula, so none was compared.", "Its gap is called direct or indirect in the zone of the magnetic cell, which is twice as large as the crystal's primitive cell and folds its bands.", "r²SCAN+U can choose the wrong magnetic order, or give one to a crystal that really has none.", "Where Cu is beyond divalent, the gap and the moments can be false: r²SCAN with a U gave both to LaCuO₃, whose films are paramagnetic metals (Wang et al., arXiv:2504.07369, 2025).", "With a U, an order of the d orbitals can distort a crystal far more than it really does."], "caution": "Some of these results are doubtful; see the notes after them.", "values": {"formation_energy_eV_per_atom": -2.307, "energy_above_hull_meV_per_atom": 15, "band_gap_eV": 1.72, "gap_is_direct": false, "least_direct_gap_eV": 1.84, "density_g_per_cm3": 5.02, "volume_Å3_per_atom": 14.57, "magnetic_order": "antiferromagnetic", "kind_of_order_is_decided_in_this_method": true, "net_moment_μB_per_formula_unit": 0.0, "dimensions_of_bonding": 3, "is_polar": true, "nearest_neighbours_Å": {"Cu–F": 1.89, "Pd–F": 2.12, "Rb–F": 2.85}, "neighbours": {"Rb1 and Rb2": "12 F at 2.85 to 3.05 Å [RbF₁₂ cuboctahedron]", "Cu": "6 F at 1.89 to 2.31 Å [CuF₆ octahedron, uneven bonds]", "Pd": "6 F (2 at 2.12, 2 at 2.17 and 2 at 2.23 Å) [PdF₆ octahedron]", "F1": "2 Cu at 2.01 Å (176° apart) and 4 Rb (1 at 2.94, 2 at 2.99 and 1 at 3.03 Å)", "F2 and F4": "1 Pd at 2.12 to 2.17 Å, 1 Cu at 1.97 to 2.18 Å (Pd–F–Cu 179°) and 4 Rb at 2.87 to 2.99 Å", "F3": "1 Cu at 1.93 Å, 1 Pd at 2.23 Å (Cu–F–Pd 180°) and 4 Rb at 2.93 to 2.98 Å", "F5": "2 Cu at 1.89 and 2.31 Å (176° apart) and 4 Rb at 2.85 to 3.05 Å"}, "shortest_distances_of_other_pairs_Å": {"Rb–Cu": 3.57, "Rb–Pd": 3.57}, "lowest_mixture_of_other_formulas": [{"formula": "RbCuF3", "space_group": "I4/mcm", "share_of_atoms": 0.667, "formation_energy_eV_per_atom": -2.406, "structure_is_from": "the Materials Project"}, {"formula": "RbPdF3", "space_group": "Pm-3m", "share_of_atoms": 0.333, "formation_energy_eV_per_atom": -2.155, "structure_is_from": "the Materials Project"}], "energy_above_that_mixture_meV_per_atom": 15}, "structure": {"cell": {"a": 10.118, "b": 5.964, "c": 7.246, "beta": 91.5}, "sites": [["Rb", "2a", 0, 0, 0], ["Rb", "4c", 0.1676, 0.512, 0.6674], ["Cu", "4c", 0.1638, 0.5048, 0.1619], ["Pd", "2b", 0, 0.022, 0.5], ["F", "2a", 0, 0.4924, 0], ["F", "4c", 0.0809, 0.7686, 0.3319], ["F", "4c", 0.0883, 0.2815, 0.3197], ["F", "4c", 0.1764, 0.0123, 0.6758], ["F", "4c", 0.2409, 0.722, 0.0077]], "relaxed_in": "r²SCAN+U (U = 3 eV on Cu)", "before_relaxation": {"source": "a calculated one from the Alexandria database", "space_group": "P-3m1", "cell": {"a": 5.945, "c": 7.282}, "sites": [["Rb", "1a", 0, 0, 0], ["Rb", "2d", "1/3", "2/3", 0.3302], ["Cu", "2d", "1/3", "2/3", 0.8404], ["Pd", "1b", 0, 0, 0.5], ["F", "3e", 0.5, 0, 0], ["F", "6i", 0.1709, 0.8291, 0.672]]}}, "notes_on_the_results": {"notes": ["The crystal's relaxation began in space group P-3m1 with 15 atoms in the primitive cell, and didn't keep that symmetry.", "Through its 6 F, Cu shares corners with 3 Cu (Cu–F–Cu 176°) and 3 Pd. Through its 6 F, Pd shares corners with 6 Cu. That count leaves out Rb.", "Occupations of the d shells' natural orbitals, out of 1 for each spin, with U = 3 eV on Cu: Cu, majority 1.00 × 3, 0.99, 0.98 and minority 1.00 × 3, 0.99, 0.24.", "The electrons with a U may settle in several states, and this is the lowest that a search found in this cell. The orbitals with a U have less symmetry than the starting structure, and the atoms were free to follow.", "The crystal has moments on Pd, which has no U, and in our tests on such compounds the gap in r²SCAN+U was typically a third of HSE06's."]}, "run_times": {"relaxation_and_ground_state": ["The learned potential PET-MAD, first guess at the structure, which DFT may not use (15 atoms): 11 s on 4 vCPUs (Intel Xeon).", "r²SCAN+U single point (15 atoms, 4×4×4 k-mesh, spin-polarised): 66 s on 4 vCPUs (Intel Xeon).", "r²SCAN+U search for the lowest filling of the orbitals, 3 runs (spin-polarised, light settings): from 26 s to 4.0 min (both of those: 15 atoms, 18 k-points) on 4 vCPUs (Intel Xeon), summing to 5.0 min.", "r²SCAN+U single point, 20 runs: from 10 s (15 atoms, 36 k-points, light settings) to 1.9 min (15 atoms, 4×4×4 k-mesh, spin-polarised) on 4 vCPUs (Intel Xeon), summing to 12 min.", "r²SCAN+U single point, 8 runs (spin-polarised): from 12 s (30 atoms, 18 k-points, light settings) to 74 s (30 atoms, 98 k-points) on 16 vCPUs, summing to 3.6 min.", "r²SCAN+U relaxation, 2 runs (15 atoms, spin-polarised): 24 s (100 k-points, 8 steps) and 46 s (48 k-points, 7 steps) on 16 vCPUs.", "r²SCAN+U single point with band energies, 2 runs (30 atoms, 98 k-points, spin-polarised): 72 s (bands at 47 k-points) and 1.9 min (bands at 51 k-points) on 16 vCPUs (Intel Xeon).", "Together these used 3.3 vCPU-hours."]}}